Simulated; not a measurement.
{"formula": "CsLaP4O12", "space_group": "P2_1", "property": "relaxed structure and ground state", "method": {"name": "r²SCAN+D3", "program": "dft", "in_general": "The crystal is relaxed with density functional theory in a plane-wave PAW code, using r²SCAN+D3, with spin. That is r²SCAN, a meta-GGA functional, with the D3(BJ) correction for dispersion forces. DFT starts from a learned potential's guess (PET-MAD or PET-OMat) where that lies near the starting structure, and from the starting structure too where the guess goes far. A few collinear magnetic orders are tried wherever a moment survives, and the relaxation keeps the starting symmetry unless such an order lowers it. All this is at 0 K, for perfectly ordered crystals, without zero-point energy, spin–orbit coupling or a Hubbard U. D3 adds an attraction between pairs of atoms, whose strength goes by their elements and their numbers of neighbours. It is used with Becke–Johnson damping and without its three-body term. D4 has one, but its pair terms differ too, since they depend on charges and have other fitted numbers. In the binding between layers, chains or molecules, that difference outweighed the triples in about half of 38 crystals that we compared. For some elements the pairs' strength can change abruptly with the number of neighbours, which put steps of up to 75 meV per atom in the energies of their measured crystals as we scaled the cells. Such steps turned up with Cr, Mn, Fe, Co, Ni, Ge, Mo, Tc, Ru, Pd, In, Sn, W, Re, Tl and Pb, though seldom with some of them."}, "structure": {"cell": {"a": 7.233, "b": 9.295, "c": 8.827, "beta": 99.33}, "sites": [["Cs", "2a", 0.1717, 0.0024, 0.1764], ["La", "2a", 0.2966, 0.8382, 0.696], ["P", "2a", 0.1466, 0.4642, 0.5451], ["P", "2a", 0.1948, 0.4105, 0.2274], ["P", "2a", 0.4168, 0.6102, 0.0692], ["P", "2a", 0.4386, 0.2327, 0.6294], ["O", "2a", 0.0052, 0.8679, 0.8176], ["O", "2a", 0.0345, 0.8859, 0.4877], ["O", "2a", 0.1521, 0.6016, 0.6307], ["O", "2a", 0.2266, 0.4939, 0.389], ["O", "2a", 0.2292, 0.5384, 0.1139], ["O", "2a", 0.2959, 0.3609, 0.6444], ["O", "2a", 0.344, 0.2996, 0.2323], ["O", "2a", 0.3413, 0.0931, 0.594], ["O", "2a", 0.3572, 0.68, 0.9193], ["O", "2a", 0.4221, 0.7844, 0.4646], ["O", "2a", 0.4256, 0.0053, 0.9117], ["O", "2a", 0.4573, 0.7356, 0.1945]], "relaxed_in": "r²SCAN+D3", "starting_structure": "a measured one from the Crystallography Open Database", "before_relaxation": {"space_group": "P2_1", "cell": {"a": 7.218, "b": 9.254, "c": 8.864, "beta": 99.38}, "sites": [["Cs", "2a", 0.174, 0, 0.1749], ["La", "2a", 0.2978, 0.8346, 0.6973], ["P", "2a", 0.1474, 0.459, 0.544], ["P", "2a", 0.1946, 0.411, 0.2282], ["P", "2a", 0.4168, 0.6121, 0.0731], ["P", "2a", 0.4393, 0.2267, 0.6251], ["O", "2a", 0.005, 0.8675, 0.8175], ["O", "2a", 0.0374, 0.8892, 0.489], ["O", "2a", 0.1624, 0.5924, 0.6349], ["O", "2a", 0.2231, 0.4913, 0.3886], ["O", "2a", 0.2305, 0.54, 0.117], ["O", "2a", 0.2875, 0.3465, 0.6333], ["O", "2a", 0.3433, 0.3007, 0.2329], ["O", "2a", 0.3521, 0.0841, 0.5941], ["O", "2a", 0.3567, 0.6851, 0.9257], ["O", "2a", 0.423, 0.7828, 0.4651], ["O", "2a", 0.4263, 0.0062, 0.9106], ["O", "2a", 0.4607, 0.7361, 0.1993]]}}, "values": {"volume_Å3_per_atom": 16.27, "density_g_per_cm3": 3.33, "formation_energy_eV_per_atom": -2.686, "band_gap_eV": 6.12, "least_direct_gap_eV": 6.13, "magnetic_order": "none"}, "measured": ["Measured at an unlisted temperature: a = 7.218 Å, b = 9.254 Å, c = 8.864 Å and β = 99.38° (Sun et al., Acta Crystallographica E, 2004; COD 2203259). The relaxed volume is 0.2% larger. In the measured cell, the relaxed fractional coordinates put every atom within 0.16 Å of its measured place."], "notes_on_the_results": {"notes": ["Relaxed CsLaP₄O₁₂: space group P2_1, 36 atoms in the primitive cell, 16.27 Å³ per atom, 3.33 g/cm³", "Neighbours: Cs has 10 O at 3.04 to 3.79 Å [2 more O at 4.00 to 4.11 Å]. La has 8 O at 2.42 to 2.60 Å. P1, P2, P3 and P4 have 4 O at 1.47 to 1.62 Å. O1 has 1 P at 1.49 Å, 1 La at 2.53 Å and 2 Cs at 3.44 and 3.63 Å. O2, O3, O7 and O11 have 1 P at 1.48 to 1.49 Å, 1 La at 2.46 to 2.60 Å and 1 Cs at 3.04 to 3.25 Å. O4 and O6 have 2 P at 1.60 to 1.61 Å (131 to 142° apart). O5 and O12 have 2 P at 1.60 to 1.62 Å (131 to 133° apart) and 1 Cs at 3.21 to 3.56 Å. O8 and O10 have 1 P at 1.49 Å, 1 La at 2.42 to 2.57 Å and 1 Cs at 3.52 to 3.79 Å. O9 has 1 P at 1.47 Å and 1 La at 2.44 Å. The shortest Cs–P distance is 3.65 Å.", "Formation energy: −2.686 eV per atom, from bcc Cs (space group Im-3m), double hcp La (space group P6_3/mmc), black P (space group Cmce; measured enthalpies usually start from red P or else from white P, which lies higher) and O₂ molecules.", "Magnetism: no moments survive from a start with parallel spins.", "Band gap (r²SCAN+D3): 6.12 eV, indirect, from the zone-boundary point k = (0.5, 0, −0.5) to Γ. The least direct gap is 6.13 eV, at Γ. Here k is in the reciprocal axes of the conventional cell."]}, "run_times": {"this_calculation": ["The learned potential PET-MAD, first guess at the structure, which DFT may not use (36 atoms): 20 s on 4 vCPUs (AMD EPYC).", "r²SCAN+D3 single point, 2 runs (36 atoms): 12 s (16 k-points, spin-polarised) and 44 s (60 k-points) on 16 vCPUs.", "r²SCAN+D3 relaxation (36 atoms, 16 k-points, 7 steps): 21 s on 16 vCPUs (Intel Xeon).", "r²SCAN+D3 single point with band energies, 2 runs (36 atoms, 16 k-points): 18 s (bands at 20 k-points) and 40 s (bands at 68 k-points) on 16 vCPUs (AMD EPYC).", "s-dftd3, D3 dispersion energies at several volumes (36 atoms): 1 s on 4 vCPUs (Intel Xeon).", "Together these used 37 vCPU-minutes."]}}